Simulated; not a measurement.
{"material": "amorphous Hf₈₀Ti₂₀ oxide", "nominal_atomic_percent": {"Hf": 26.67, "O": 66.67, "Ti": 6.67}, "how_its_cells_were_made": "The learned potential PET-MAD-S 1.6 cooled 6 melts of about 102 atoms (starting temperature 4200 to 4500 K) at 93 to 98 K/ps, with its pressure corrected to DFT's, to 45% of their starting temperature, and then to 300 K in a few ps. VASP, in r²SCAN+rVV10 without spin, then relaxed each glass's atoms and volume at 0 K. Springs kept the hot anions from pairing. So fast a quench leaves more disorder than a real glass has, and the composition may really crystallise or unmix.", "cell": "Number 4 of 6. One cell's values scatter about the glass's.", "atoms_in_the_cell": {"Hf": 27, "O": 68, "Ti": 7}, "structure": {"method": "A learned potential's quench, last relaxed in r²SCAN+rVV10 by our DFT code.", "cubic_cell_side_angstrom": 10.749, "positions_angstrom": {"Hf": [[5.56, 4.65, 10.61], [0.82, 10.31, 3.14], [0.98, 1.5, 8.51], [3.84, 9.12, 1.75], [5.73, 9.93, 8.25], [3.55, 5.65, 2.24], [2.26, 4.74, 9.25], [1.34, 5.66, 5.64], [8.29, 8.15, 7.18], [9.77, 0.73, 0.2], [6.98, 4.08, 7.55], [4.8, 2.17, 2.62], [10.04, 7.63, 0.26], [4.15, 2.25, 7.94], [4.52, 4.65, 5.28], [7.34, 9.38, 1.06], [2.45, 8.56, 9.19], [8.51, 1.59, 3.21], [6.54, 1.3, 5.63], [9.49, 3.89, 10.42], [9.57, 7.83, 3.57], [6.32, 8.26, 4.15], [4.88, 6.8, 7.73], [0.85, 9.64, 6.3], [3.05, 0.85, 0.15], [6.43, 1.47, 10.55], [8.96, 4.81, 4.68]], "O": [[3.46, 9.59, 10.53], [8.04, 8.97, 2.92], [8.36, 2.15, 10.35], [4.17, 8.75, 8.09], [5.89, 10.27, 4.57], [6.56, 8.03, 8.14], [2.07, 10.59, 5.03], [4.07, 1.38, 4.35], [7.56, 1.87, 7.4], [5.66, 5.82, 1.48], [9.15, 3.43, 3.25], [4.82, 0.46, 6.77], [3.46, 6.11, 6.27], [2.75, 2.34, 9.51], [1.68, 4.63, 2.21], [3.55, 4.78, 0.18], [2.42, 6.29, 3.96], [7.79, 4.69, 0.5], [0.03, 3.94, 5.61], [4.88, 0.54, 1.28], [9.27, 9.57, 0.21], [4.43, 4.02, 3.34], [3.15, 6.63, 8.98], [9.79, 0.84, 8.82], [7.99, 8.09, 5.22], [2.52, 3.93, 5.35], [5.77, 2.95, 1.0], [2.37, 1.96, 7.0], [6.57, 2.02, 3.67], [2.38, 10.53, 1.95], [5.01, 8.17, 5.84], [1.06, 1.97, 3.78], [8.71, 4.36, 8.59], [9.52, 6.5, 1.9], [10.12, 0.61, 2.3], [7.34, 10.22, 7.02], [1.67, 10.13, 8.11], [4.86, 6.54, 3.96], [7.72, 7.49, 0.45], [0.95, 5.7, 7.68], [7.74, 3.73, 5.71], [0.06, 1.2, 6.54], [10.46, 5.64, 10.2], [1.03, 8.02, 10.34], [3.66, 9.07, 3.82], [10.44, 6.32, 4.65], [6.72, 10.22, 10.02], [8.52, 0.94, 5.09], [1.78, 7.91, 6.02], [3.14, 7.38, 1.46], [9.41, 7.5, 8.85], [7.69, 0.69, 1.46], [6.03, 5.59, 8.94], [7.74, 6.14, 3.58], [0.14, 8.64, 2.2], [5.74, 8.64, 2.11], [2.89, 2.31, 1.61], [9.73, 9.57, 7.11], [5.93, 3.04, 9.13], [0.48, 3.41, 9.05], [10.64, 2.75, 0.9], [3.66, 4.24, 8.03], [10.52, 9.35, 4.59], [8.87, 6.14, 6.76], [1.03, 0.64, 10.46], [4.73, 0.81, 9.34], [5.95, 5.53, 6.44], [5.32, 2.98, 6.31]], "Ti": [[1.24, 2.55, 5.51], [7.6, 6.09, 1.66], [1.24, 2.97, 2.16], [9.91, 5.84, 8.26], [8.99, 0.65, 7.13], [3.46, 7.54, 4.93], [4.02, 10.56, 5.09]]}}, "density": {"method": "The volume that VASP's r²SCAN+rVV10 gave after the learned potential's quench.", "known_error": "It was 4% from the measured density (root mean square) in 45 oxide glasses and dense films.", "g_per_cm3": 8.34}, "thermal_conductivity": {"method": "Calculated by the harmonic theory of Allen and Feldman, in r²SCAN+rVV10 without spin, by our plane-wave PAW DFT code. That relaxed the cell's atoms again at its volume, to 0.003 eV/Å, and found its force constants by perturbation theory, at 500 eV and Γ. They were interpolated to 4×4×4 wavevectors, with the long-ranged forces of the Born charges. A mode's diffusivity sums its couplings to the others by the heat flux, and we gave that sum's delta function a Gaussian's standard deviation of 1.1 meV, which is four spacings of the lower half of the modes. The modes have Bose–Einstein statistics, and the structure is frozen at every temperature. Anharmonicity, the long free paths of sound waves, any electrons' heat and a film's interfaces are left out.", "known_error": "It usually reads low, and it failed its check on films. For about 55 bulk oxide glasses at room temperature, it gave a median 0.8 of the measured value, and 0.65 to 1.1 for eight in ten. About a quarter of those were measured as diffusivities, which we multiplied by our own heat capacities. For 19 oxide and nitride films the median was 0.8 too, but that range was 0.5 to 1.6, and it predicted the changes between one laboratory's films no better than assuming none. In–Zn and In–Ga–Zn oxides read 0.45 to 0.75, and no oxide of Hf or Zr could be checked. Other temperatures are nearly unchecked, and the cold values can be much lower still, as Si₃N₄'s was at 100 K.", "at_300_k_w_per_m_k": 0.813, "along_x_y_and_z_at_300_k_w_per_m_k": [0.796, 0.833, 0.811], "by_temperature_w_per_m_k": {"100 K": 0.395, "150 K": 0.546, "200 K": 0.664, "250 K": 0.75, "300 K": 0.813, "400 K": 0.893, "500 K": 0.938, "600 K": 0.965}}, "dielectric_response": {"method": "Perturbation theory in r²SCAN+rVV10 by our DFT code, on a shifted 2×2×2 mesh, with the ions' part from the harmonic modes at Γ. One soft mode can dominate that part in a cell.", "known_error": "These weren't themselves checked against measurements. In 356 oxide cells both constants were a median 2% above those of a method in VASP, whose static constant erred by about 25% against measured oxides. That one was 1.6 to 1.8 times too high for five of nine films with much La or Zr, and only 0.4 to 0.6 of the four highest measured constants, those of Nb₂O₅, SrTa₂O₆, LaLuO₃ and a bismuth borate.", "electronic_dielectric_constant": 4.54, "static_dielectric_constant": 22.1, "mean_born_charges_e": {"Hf": 5.12, "O": -2.51, "Ti": 4.68}}, "run_times": ["r²SCAN+rVV10 relaxation, perturbation theory with a field and Allen–Feldman sums in our DFT code (102 atoms): 876 s on 16 vCPUs (AMD EPYC)."]}